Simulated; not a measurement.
{"formula": "Ba3Mg4In2", "space_group": "C2/m", "property": "electric field gradients and quadrupole couplings", "method": {"name": "r²SCAN", "program": "dft", "known_error": "In our tests on 74 crystals, 83 quadrupole couplings of various elements lay typically 10% from the measured ones, and within 25% four times in five, though small ones can be far off."}, "notes": ["The gradients are for atoms at rest. Vzz is the tensor's principal value of largest size. A coupling is the size of eQVzz/h, for the isotope's tabulated quadrupole moment Q (Stone, IAEA, INDC(NDS)-0833, 2021). A site's number counts its element's sites in the structure's order.", "Spin–orbit coupling is left out, which can move the gradients at and beside In. In our tests it moved some heavy elements' by next to nothing, and Bi's in Bi₂Se₃ by over half."], "caution": "Some of these results are doubtful; see the notes after them.", "values": {"sites": {"Ba1": {"Vzz_1e21_V_per_m2": 9.17, "asymmetry": 0.7, "isotope": "137Ba", "quadrupole_coupling_size_MHz": 52.3, "highest_NQR_line_MHz": 28.2}, "Ba2": {"Vzz_1e21_V_per_m2": -2.04, "asymmetry": 0.2, "isotope": "137Ba", "quadrupole_coupling_size_MHz": 11.7, "highest_NQR_line_MHz": 5.87}, "Mg1": {"Vzz_1e21_V_per_m2": 2.65, "asymmetry": 0.01, "isotope": "25Mg", "quadrupole_coupling_size_MHz": 12.7, "highest_NQR_line_MHz": 3.82}, "Mg2": {"Vzz_1e21_V_per_m2": -1.06, "asymmetry": 0.29, "isotope": "25Mg", "quadrupole_coupling_size_MHz": 5.08, "highest_NQR_line_MHz": 1.5}, "In": {"Vzz_1e21_V_per_m2": 9.84, "asymmetry": 0.44, "Vzz_axis": "at 90° to its shortest bond (to Mg)", "isotope": "115In", "quadrupole_coupling_size_MHz": 184, "highest_NQR_line_MHz": 30.1}}}, "structure": {"cell": {"a": 12.62, "b": 5.348, "c": 10.254, "beta": 114.08}, "sites": [["Ba", "2a", 0, 0, 0], ["Ba", "4i", 0.3216, 0, 0.3488], ["Mg", "4i", 0.0329, 0, 0.366], ["Mg", "4i", 0.3047, 0, 0.9662], ["In", "4i", 0.4223, 0, 0.7489]], "relaxed_in": "r²SCAN", "starting_structure": "a calculated one from the Alexandria database"}, "ground_state": {"method": "r²SCAN", "program": "dft", "energy_above_hull_meV_per_atom": 82, "magnetic_order": "none"}, "notes_on_the_results": {"notes": ["By Löwdin's projections, In's p orbital along the axis of Vzz holds 0.91 electrons, and the two across it 1.03 each on average. These counts move charge from anions to cations, so they compare only between sites with like neighbours, and to about 0.03 electron. In our tests an imbalance of under 0.2 electron followed the gradient poorly.", "At Ba1, Ba2, Mg1 and Mg2, a coarser mesh of k-points may change the gradient by up to a quarter, or by 0.04 × 10²¹ V/m² where it is small."]}, "run_times": {"this_property": ["r²SCAN single point with electric field gradients, 2 runs (9 atoms): 17 s (675 k-points) and 34 s (1,470 k-points) on 16 vCPUs (AMD EPYC).", "r²SCAN single point (9 atoms, 288 k-points): 15 s on 16 vCPUs (AMD EPYC).", "Together these used 18 vCPU-minutes."]}}